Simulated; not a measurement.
{"property": "adsorption energy", "adsorbate": "Ta(NMe2)5", "adsorbate_name": "pentakis(dimethylamido)tantalum", "adsorbate_formula": "C10H30N5Ta", "surface": "bare anatase TiO₂(101)", "series": ["Adsorption of compounds of Ta on bare anatase TiO₂(101), changing the ligands", "Adsorption of Ta(NMe2)5 on bare oxides, changing the oxide"], "definition": "The energy of the slab with one adsorbate, less those of the relaxed clean slab and the free adsorbate, so that a negative one means binding. It has no zero-point, thermal or spin–orbit term.", "method": "Plane-wave PAW DFT, with a dipole correction and Gaussian smearing of 0.01 eV, extrapolated to none. r²SCAN+rVV10 relaxed the slabs at a cutoff of 570 eV with the Γ point. rev-vdW-DF2, RPBE-D3, HSE06-D3 and ωB97M-V are self-consistent single points on those structures, at 510 eV (570 for ωB97M-V). D3 is the dftd3 library's, with zero damping for RPBE and Becke–Johnson damping for HSE06. The free adsorbate is in a box, at Γ, relaxed from a conformer that the learned potential OrbMol chose. The DFT code's cutoffs are the middle of a smooth edge, and its single points have its search for lower electronic states. The slab's runs have no spin, and that with the adsorbate was tested for a magnetic state.", "slab": "The slab was cut from the bulk crystal, with 4 corrugated layers, of which the lowest is held. Its back is bare and relaxed. Its pattern was then repeated in a wider cell. Its cell has 160 O and 80 Ti, and one adsorbate on one side, which is 0.52 per nm².", "search": "The learned potential PET-MAD with D3 and another learned potential proposed poses from 240 starts and 48 further moves. DFT took a few steps in 10 trials, and went on to relax 2. The search was for the whole molecule, and didn't look for its reactions, whose products may lie much lower. Starts were put in contact, so a barrier may lie between the gas and a structure here.", "known_errors": "Against 25 measured energies of small molecules on bare MgO, TiO₂ and ZnO, r²SCAN+rVV10 passed our check. It missed them by 0.12 eV on average (20% of their mean), always binding too strongly, and changes between like cases by 0.08 eV (23%). The other methods' errors in the energies were 9% in rev-vdW-DF2, 17% in RPBE-D3, 24% in HSE06-D3 and 19% in ωB97M-V. None of those adsorbates had Ta, so this case counts as unchecked. In 76 adsorptions of molecules on silicon and, less often, its oxide and nitride, mostly weak ones, the mean differences from our values corrected to CCSD(T) were 8% (0.05 eV) for r²SCAN+rVV10, 10% for rev-vdW-DF2, 12% for ωB97M-V, 15% for RPBE-D3 and 17% for HSE06-D3. In 70 random cases, two searches that were at least as thorough as this one differed by over 0.05 eV in five (by up to 1.2 eV, or about 50%), and in a sixth only one of them found a minimum with the molecule whole. So a lower structure is missed in a few per cent or more. In 25 cases, 1.3 to 2 times the area moved the energy by 0.02 eV on average (1%), and 0.19 at most. In 27 cases on nine crystalline faces, a slab half as thick again moved it by 0.01 eV on average (1%) and 0.08 at most, but on rutile TiO₂(110) the thickness moved it by up to 0.3 eV (12%).", "adsorption_energy_eV": {"r²SCAN+rVV10": -1.5, "rev-vdW-DF2": -1.03, "RPBE-D3": -1.26, "HSE06-D3": -1.72, "ωB97M-V": -1.61}, "agreement": "The 5 functionals agree on the sign. They span 0.69 eV, or 46% of r²SCAN+rVV10's value.", "log10_of_the_desorption_rate_per_s": {"about": "Only an estimate, which takes the binding energy for the barrier. Its prefactor of 1e16 per second is assumed, and could be off by two or three powers of ten. Each 0.1 eV of error in the energy is about another, and r²SCAN+rVV10 mostly binds too strongly, so the true rate is probably higher, and may lie outside the range. A reaction may come first.", "150 °C": {"r²SCAN+rVV10": -2, "range_over_the_functionals": [-4, 4]}, "300 °C": {"r²SCAN+rVV10": 3, "range_over_the_functionals": [1, 7]}}, "in_r²SCAN+rVV10": {"geometry": {"about": "A bond here is a distance within 0.4 Å of the sum of two covalent radii, or 0.3 Å with H.", "binding": "1 of its N is bonded to 1 Ti of the surface; its Ta is bonded to 1 O of the surface.", "bonds_to_the_surface": {"adsorbate N (which had bonds to 2 C and 1 Ta) to surface Ti (which had bonds to 5 O)": {"ang": [2.14], "bond_index_ICOBI": [0.56]}, "adsorbate Ta (which had bonds to 5 N) to surface O (which had bonds to 2 Ti)": {"ang": [2.27], "bond_index_ICOBI": [0.33]}}, "height_of_its_lowest_N_over_the_outermost_O_ang": 1.5, "its_most_changed_bonds_free_and_adsorbed_ang": {"Ta–N": [[2.027, 2.344], [2.042, 2.088], [1.985, 2.012], [2.026, 2.012]], "C–N": [[1.444, 1.48], [1.448, 1.479], [1.445, 1.457], [1.453, 1.464]], "C–H": [[1.091, 1.08], [1.101, 1.093], [1.102, 1.108], [1.102, 1.096]]}, "angles_free_and_adsorbed_deg": {"at its bonded N": [[111.0, 121.7, 127.1], [103.5, 104.1, 121.9]]}, "largest_move_in_the_slab_but_for_H_ang": {"Ti": 0.33}, "shortest_distance_to_its_periodic_images_ang": 6.57}, "parts_of_the_energy_eV": {"straining_the_slab": 0.98, "straining_the_adsorbate": 2.12, "joining_the_two_in_those_shapes": -4.6}, "rVV10's_term_within_the_whole_eV": -1.06, "bader_charges_e": {"net_on_the_adsorbate's_atoms": 0.25, "at_its_closest_bonds_before_and_after": {"adsorbate N (which had bonds to 2 C and 1 Ta)": [-1.22, -1.23], "surface Ti (which had bonds to 5 O)": [2.3, 2.33], "adsorbate Ta (which had bonds to 5 N)": [2.64, 2.7], "surface O (which had bonds to 2 Ti)": [-1.04, -1.2]}}, "dipole_of_the_free_adsorbate_debye": 0.68, "shift_of_the_vacuum_level_on_adsorption_eV": -0.77, "other_relaxed_structures": [{"binding": "Its H is near enough to the surface's Ti for a long or partial bond.", "closest_bonds": ["adsorbate H (which had bonds to 1 C) to surface Ti (which had bonds to 5 O), 2.32 Å"], "energy_from_the_same_zero_eV": -1.19}], "structure": {"about": "In Å, from the slab's nearest atom, with z along the outward normal.", "cell_ang": [[15.273, 0.0, 0.0], [-6.36, 12.664, 0.0], [0.0, 0.0, 37.0]], "adsorbate": ["Ta 0.15 2.55 3.17", "C 2.33 4.46 4.24", "N 1.95 3.44 3.29", "C 3.10 3.01 2.55", "H 2.84 5.30 3.73", "H 1.47 4.86 4.77", "H 3.04 4.06 4.98", "H 2.84 2.24 1.82", "H 3.89 2.60 3.20", "H 3.58 3.89 2.08", "C -1.85 4.91 4.01", "N -0.67 4.43 3.30", "C -0.06 5.58 2.66", "H -1.59 5.73 4.69", "H -2.32 4.12 4.58", "H -2.58 5.31 3.29", "H 0.84 5.29 2.12", "H 0.21 6.35 3.39", "H -0.78 6.05 1.97", "C 1.02 -0.64 2.86", "N 1.15 0.72 3.34", "C 2.17 0.66 4.39", "H 0.39 -0.71 1.98", "H 0.58 -1.31 3.62", "H 2.01 -1.06 2.63", "H 1.90 -0.07 5.15", "H 2.30 1.63 4.88", "H 3.13 0.34 3.96", "C -0.46 3.30 6.14", "N -0.41 2.31 5.08", "C -0.73 1.02 5.68", "H -0.23 4.29 5.77", "H 0.27 3.05 6.92", "H -1.45 3.33 6.63", "H -1.77 0.98 6.01", "H -0.56 0.21 4.97", "H -0.10 0.84 6.56", "C -2.11 0.11 2.60", "N -1.70 1.47 2.20", "C -2.84 2.33 2.59", "H -1.37 -0.64 2.37", "H -2.30 0.09 3.68", "H -3.04 -0.17 2.10", "H -3.77 1.94 2.16", "H -2.95 2.31 3.68", "H -2.68 3.36 2.27"], "nearest_atoms_of_the_slab": ["O 0.00 0.00 0.00", "Ti -1.14 1.56 0.13", "O 2.84 0.29 0.66", "O 0.17 2.80 0.91", "Ti 3.77 4.16 -0.18", "O -4.85 0.32 0.65", "O 4.85 5.36 0.68", "O 2.05 5.06 0.03", "O -2.00 -2.27 0.66", "O -0.78 7.59 0.00", "O -2.81 5.34 0.68", "O -2.82 2.58 -0.13", "Ti 1.75 -0.90 -0.18", "O 2.47 2.70 -0.72", "Ti 0.97 6.67 -0.18", "O 4.85 2.51 0.00", "O -0.36 5.22 -0.66", "O -2.37 0.20 -0.64", "Ti -3.90 4.19 -0.22", "Ti 3.62 1.16 -0.77", "Ti -2.00 6.22 -0.74", "Ti -4.04 1.19 -0.79", "O 2.79 -2.55 0.05", "O 0.42 -2.35 -0.72", "O 2.02 7.87 0.70", "Ti -1.23 -1.37 -0.77", "Ti 0.79 3.64 -0.65", "O -5.21 2.72 -0.73"]}}, "orbital_levels_from_the_vacuum_eV": {"about": "A thin slab's edges differ from a thick crystal's, and may be those of either face. An empty level within 1.2 eV of the vacuum is left out.", "r²SCAN+rVV10": {"clean_slab_over_the_whole_zone": {"highest_filled": -7.74, "lowest_empty": -5.0}, "free_adsorbate": {"highest_filled": -4.47}, "with_the_adsorbate_on_the_mesh": {"highest_filled": -4.59, "lowest_empty": -4.23, "shares_of_those_on_the_adsorbate": [0.97, 0.0]}}, "HSE06": {"clean_slab_over_the_whole_zone": {"highest_filled": -8.47, "lowest_empty": -4.59}, "free_adsorbate": {"highest_filled": -5.08}, "with_the_adsorbate_on_the_mesh": {"highest_filled": -5.13, "lowest_empty": -3.89, "shares_of_those_on_the_adsorbate": [0.98, 0.0]}}}, "runs_below": "They are those on the slab with its adsorbate, and any that ran out of memory. The references' had like inputs, and are left out with their warnings. The first steps were stopped after six on purpose, which the DFT code can call a failure.", "run_times": ["run in the DFT code that needed more memory, 7 runs: 96 to 563 s each on 8 vCPUs (AMD EPYC).", "relaxations with a learned potential, and not DFT (286 atoms): 59 s on one shared H100.", "search for poses with the learned potential PET-MAD-S 1.6.0 and D3 (286 atoms): 7,082 s on 16 vCPUs (AMD EPYC).", "r²SCAN+rVV10 first steps from several poses in the DFT code, 3 runs (286 atoms): 585 to 1,077 s each on 16 vCPUs (AMD EPYC).", "r²SCAN+rVV10 relaxation, 2 runs (286 atoms): 410 to 717 s each on 16 vCPUs (AMD EPYC, Intel Xeon).", "run in the DFT code that needed more memory, 2 runs: 422 to 511 s each on 16 vCPUs (AMD EPYC).", "r²SCAN+rVV10 single point, 2 runs (286 atoms): 298 to 635 s each on 32 vCPUs (AMD EPYC).", "rev-vdW-DF2 and RPBE single points (286 atoms): 200 s on 8 vCPUs (AMD EPYC).", "HSE06 single point (286 atoms): 37 s on one H200.", "ωB97M-V single point (286 atoms): 112 s on one H200."]}